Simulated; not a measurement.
{"formula": "Ag3AsS4", "space_group": "P-43n", "property": "surface energy and band edges", "of": {"face": "(2 1 0)", "terminations": ["S, with Ag at 0.91 Å beneath it as cut", "S, with S at 0.44 Å, As at 0.57 Å and S at 1.13 Å beneath it as cut"]}, "method": {"name": "r²SCAN on a slab", "program": "dft"}, "notes": ["The cut isn't flat, but goes round some atoms.", "The cut breaks 10.0 Ag–S (2.62 Å) and 0.9 As–S (2.19 Å) bonds per nm², for the two new faces together.", "The slab's two sides differ, so its energy and stress are their means, and any pair of numbers is in the order of the terminations.", "The slab is bare and stoichiometric. A learned potential (PET-OMat) chose its cut and starting positions, from which r²SCAN relaxed it, with its middle held.", "The remaining notes are on the crystal's structure and ground state.", "r²SCAN puts Cu's and Ag's filled d levels too high, so such a compound's gap is typically 0.6 to 1.1 eV too narrow, and can close."], "caution": "Some of these results are doubtful; see the notes after them.", "structure": {"cell": {"a": 7.022}, "sites": [["Ag", "6c", 0.25, 0.5, 0], ["As", "2a", 0, 0, 0], ["S", "8e", 0.18, 0.18, 0.18]], "relaxed_in": "r²SCAN", "starting_structure": "a calculated one from the Open Quantum Materials Database", "slab": {"atoms": 96, "thickness_A": 18.8, "surface_cell": {"a": 7.02, "b": 15.7, "gamma": 90.0}}}, "values": {"mean_surface_energy_J_per_m2": null, "ionisation_energy_eV": null, "electron_affinity_eV": null}, "ground_state": {"method": "r²SCAN", "program": "dft", "energy_above_hull_meV_per_atom": 34, "magnetic_order": "none"}, "notes_on_the_results": {"notes": ["More than 3.5 Å below the face, neighbouring atoms move 0.5 Å against each other as the slab relaxes, so it may no longer be a piece of this crystal. So its figures are unreliable, and none is given as a value.", "The remaining notes are on the crystal's structure and ground state.", "The crystal lies 34 meV per atom above another structure of this formula, a measured one (COD 1509825) in space group Pmn2_1."], "on_the_method": {"known_error": "None applies, since it gives no value."}}, "run_times": {"this_property": ["The learned potential PET-OMat, first guess at the structure, which DFT may not use (16 atoms): 8 s on 4 vCPUs (Intel Xeon).", "The learned potential PET-OMat, screening and relaxations of candidate slabs, 3 runs (at most 128 atoms): from 3.6 min (1 face) to 9.9 min (8 faces) on 16 vCPUs, summing to 19 min.", "r²SCAN single point, 19 runs: from 19 s (64 atoms, 6 k-points, cell with vacuum) to 12 min (192 atoms, 16 k-points, cell with vacuum) on 16 vCPUs, summing to 56 min.", "r²SCAN single point, 4 runs: from 19 s (16 atoms, 80 k-points) to 1.8 min (32 atoms, 42 k-points) on 4 vCPUs, summing to 4.0 min.", "r²SCAN relaxation in a fixed cell, 10 runs (cell with vacuum): from 60 s (64 atoms, 8 k-points, 5 steps) to 32 min (192 atoms, 9 k-points, 14 steps) on 16 vCPUs, summing to 68 min.", "r²SCAN single point with band energies (96 atoms, 8 k-points, bands at 17 k-points, cell with vacuum): 2.3 min on 16 vCPUs (AMD EPYC).", "r²SCAN single point with band energies (16 atoms, 54 k-points, bands at 1 k-point): 11 s on 4 vCPUs (AMD EPYC).", "r²SCAN single point with band energies (192 atoms, 16 k-points, bands at 12 k-points, cell with vacuum): 15 min on 32 vCPUs (Intel Xeon).", "HSE06 single point with band energies (16 atoms, 54 k-points, bands at 1 k-point): 27 s on 16 vCPUs (AMD EPYC).", "HSE06 single point (64 atoms, 6 k-points, cell with vacuum): 10 min on 16 vCPUs (Intel Xeon).", "Together these used 50 vCPU-hours.", "These runs were for 7 cuts of its faces together."]}}